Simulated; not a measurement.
{"formula": "SrRh2Ga2", "space_group": "Fddd", "property": "dilute substitutional solute", "of": {"solute": "Au"}, "method": {"name": "r²SCAN supercell, relaxed in a fixed cell and corrected for its strain", "program": "dft", "known_error": "In pure non-magnetic metals, plain r²SCAN missed 22 measured heats of solution by 0.13 eV on average and up to 0.5, 32 changes of volume by 0.6 Å³ and up to 3.8, with transition metals' the worst, and 18 bindings with a vacancy by 0.07 eV and up to 0.2, and all three heats at saturation were 0.3 to 0.7 eV too high; no compound was checked."}, "notes": ["One atom of Au took the place of one of Rh or Ga or Sr in a supercell of 60 atoms that repeats every 10.5 Å, and the atoms were relaxed in the fixed cell. Each of three unlike sites was calculated."], "caution": "Some of these results are doubtful; see the notes after them.", "values": {"replaces": "Rh", "heat_of_solution_from_its_element_eV": -0.23, "chemical_potential_of_the_replaced_atom_for_that_heat_from_its_element_eV": -1.02, "heat_of_solution_at_saturation_eV": 0.63, "change_of_volume_Å3_per_solute_atom": 5.3}, "structure": {"origin_choice": 2, "cell": {"a": 5.785, "b": 10.507, "c": 13.393}, "sites": [["Sr", "8a", 0.125, 0.125, 0.125], ["Rh", "16g", 0.125, 0.125, 0.5082], ["Ga", "16f", 0.125, 0.4448, 0.125]], "relaxed_in": "r²SCAN", "starting_structure": "a calculated one from the Materials Project"}, "ground_state": {"method": "r²SCAN", "program": "dft", "energy_above_hull_meV_per_atom": 0, "magnetic_order": "none"}, "notes_on_the_results": {"notes": ["Its heat of solution on Rh is −0.23 eV, counted from fcc Au (space group Fm-3m), so dissolving it gives off heat. That is for the growth of the host that favours the solute most, with a chemical potential, counted from the element at 0 K, of −1.02 eV for Rh, in equilibrium with solid SrGa₂ from the Materials Project. The heat would be 0.61 eV on Ga and 2.38 eV on Sr, in the growth that favours each. So those differences needn't be site preferences. The Au prefers the site of Rh to that of Ga by 1.50 eV where the host is grown poorest in Rh, the site of Rh to that of Ga by 0.18 eV where it is poorest in Ga, and the site of Rh to that of Ga by 1.52 eV where it is poorest in Sr. At saturation the heat on Rh is 0.63 eV, with chemical potentials, counted from the elements at 0 K, of −0.72 eV for Au and −0.88 eV for Rh, in equilibrium with solid SrRh₂Ga₃ from OQMD and solid SrAu₂ from the Materials Project. That heat depends on how stable solid SrRh₂Ga₃ really is, for which only a predicted structure was used. The higher the heat at saturation, the less dissolves.", "With the Au on Rh, relaxing moves the nearest atoms: 4 Ga by 0.11 Å outwards on average. The Au ends 0.03 Å off the site, and as nearest neighbours has 4 Ga at 2.52 to 2.57 Å and 2 Rh at 2.98 Å. By the cell's stress and the host's bulk modulus, each atom of Au would swell the crystal by 5.3 Å³, or 26% of a mean atom's volume. This state has no moments, and no run started with one on the solute.", "On Ga the Au would change the volume by +3.3 Å³, ends 0.65 Å off the site, and has 4 Rh at 2.56 to 2.80 Å and 1 Ga at 2.65 Å. On Sr it would change the volume by −7.1 Å³, ends 0.88 Å off the site, and has 2 Ga at 2.65 to 2.82 Å and 4 Rh at 2.87 to 3.15 Å.", "No site between the atoms was calculated. Each cell was relaxed again after the Au had been pushed 0.3 Å off its place, so that no symmetry could hold it. That lowered the cell's energy by 0.11 eV for the lone Au on Ga and 0.19 eV for the lone Au on Sr, and the results above are for those forms. A lower form may still have been missed. Zero-point motion and the entropy of vibrations are left out.", "Only the neutral solute was calculated. The host's bands only touch or overlap slightly, so the real crystal may have a gap, and a charged solute may then cost less.", "The remaining notes are on the crystal's structure and ground state.", "The ground state's bands, in r²SCAN, touch or overlap only slightly, and that functional can close a real gap."]}, "run_times": {"this_property": ["Choice of a supercell: 3 s on 16 vCPUs (AMD EPYC).", "r²SCAN single point, 13 runs: from 14 s (10 atoms, 216 k-points) to 2.4 min (60 atoms, 36 k-points) on 16 vCPUs (AMD EPYC), summing to 17 min.", "r²SCAN relaxation in a fixed cell, 11 runs (60 atoms, 16 k-points): from 46 s (4 steps) to 2.0 min (6 steps) on 16 vCPUs (AMD EPYC), summing to 14 min.", "Together these used 8.3 vCPU-hours.", "Its runs, timed or not, include those on the perfect crystal, but not any shared ones behind its elements' energies and its competing phases."]}}